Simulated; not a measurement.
{"property": "binding of a point defect to a dislocation", "host": "GaP", "host_structure": "zinc-blende", "dislocation": "90° Shockley partial", "burgers_vector": "1/6⟨112⟩, 2.23 Å long", "line": "⟨110⟩", "glide_plane": "{111}", "core": "P core", "form": "glide set, with the double-period reconstruction", "defect": "As in place of P", "series": ["Substitutes for P, and its vacancy, at the 90° Shockley partial (P core; double period) in GaP, by defect", "As in place of P at the dislocations of GaP, by dislocation"], "definition": "The defect's energy in the perfect crystal less that at its best place found at the core, each over the same cell without it, so that a positive value means attraction. The defect is defined by the atoms added and removed, and may take any shape. The main value has the Fermi level at the middle of each method's own gap, and on each side the charge that HSE06 makes stable there, among those found. The cores' own bands keep their filling.", "cell": "A periodic cell of 576 atoms, 15.4 Å long along the line, has two straight dislocations of opposite sign, joined by a ribbon of intrinsic stacking fault. Each lies 19 Å from the nearest other, and the cell was strained to cancel its mean stress, except along the line. The two cores are chemically unlike, and can carry opposite charges, which shifts each one's electrostatic potential. One dislocation takes the defect.", "method": "Plane-wave PAW DFT in our DFT code, at 0 K, with no vibrations or spin–orbit coupling. Every run has a cutoff of 330 eV (the middle of its fade, and below the program's default for many elements) and Gaussian smearing of 0.01 eV. r²SCAN relaxed the structures, at its own lattice. The values in HSE06 and a dielectric-dependent r²SCAN hybrid (10.7% exact exchange, which is 1/ε∞ in r²SCAN) are single points on those. Each supercell's energy follows our DFT code's search for lower electronic states, magnetic ones included. The reference is a perfect supercell of 576 atoms with the same length along the line. Forces are under 0.02 eV/Å, at the k-point (¼, ¼, ¼). Charged cells have Kumagai and Oba's correction, with r²SCAN's static permittivity (a mean of 11.4), and the two cells are aligned by the potential at the atoms farthest from the cores. A charge counts only where our own test finds its carriers bound to the defect, and not spread through the cell or along a core. A carrier that only a hybrid's own relaxation would trap is missed.", "search": "At the core the learned potential PET-MAD made 64 relaxations, from unlike sites and from random leaps. At each charge of the main search another learned potential relaxed 44 starts. DFT relaxed 22 structures: the lowest of those and some sites picked for their strain or bonding, and at other charges its own lowest and some with a bond opened. The perfect crystal was searched likewise, with 3 in DFT.", "known_errors": "This kind of calculation missed its small check against measurements. In Si, r²SCAN binds neutral O 44% and neutral B 90% more strongly than measured, and neutral Au 53% more weakly, though measurements average over sites. A weaker check of sites, mostly against images of nitride alloys, passed with 9 of 10: in eight cases in GaN, AlN and diamond (four from one experiment) r²SCAN puts the solute on the observed side of the core, as its size alone would, and in GaN it picks the dislocation that gathers more Al, but not the one that gathers more Mg. Binding energies in other hosts, and the charge levels, are unchecked. In 15 repeats, a cell with 1.8 times the atoms changed r²SCAN's binding by 0.025 eV (3%) on average, and by up to 0.08 eV (20%) for a charged dopant in GaAs. In 5, a longer line changed it by 0.016 eV (1%) on average. In 29 random cases, two searches from different seeds, one twice as wide and neither with exchanges of atoms, gave main values within 0.05 eV in 25. For a vacancy and an interstitial in SiC they differed by 0.6 and 0.7 eV (19 and 66%). In 6 cases the energy at some charge differed by over 0.1 eV, so the other charges and the levels are less sure. On 67 bindings in 14 semiconductors, r²SCAN in VASP differed by 0.024 eV (2%) on average, and at most by 0.18 eV (43%), for Cu in InP. That leaves out five in which VASP ended in another spin state, and those in which it gave no value. In 58 tests of r²SCAN, PBEsol and RPBE on small cells, these settings gave forces within 0.5% of those at 600 eV with the default cores.", "doubts": ["Some of these results are doubtful; see the notes after them."], "charge": {"at_the_core": 0, "in_the_perfect_crystal": 0}, "binding_energy_eV": {"r²SCAN": 0.14, "HSE06": 0.14, "dielectric-dependent r²SCAN hybrid": 0.14}, "by_charge": {"+2": {"r²SCAN at the core": "leaves holes in a band", "r²SCAN in the perfect crystal": "leaves holes in a band"}, "0": {"r²SCAN at the core": "4 Ga at 2.45–2.51 Å, 0.0 μB", "r²SCAN in the perfect crystal": "4 Ga at 2.42 Å, 0.0 μB", "binding_eV": {"r²SCAN": 0.14, "HSE06": 0.14}}, "−2": {"r²SCAN at the core": "1 P + 3 Ga at 2.40–2.59 Å, 0.0 μB, but not stable while the clean core is neutral, so the core itself may hold these carriers", "r²SCAN in the perfect crystal": "leaves electrons in a band"}, "−3": {"r²SCAN at the core": "3 Ga + 1 P at 2.42–2.60 Å, 1.0 μB, but not stable while the clean core is neutral, so the core itself may hold these carriers", "r²SCAN in the perfect crystal": "not calculated"}}, "charge_levels": {"about": "Transitions between the charges that count, in eV above the perfect crystal's valence edge, so with no shallow, hydrogen-like ones. HSE06 has only the charges that r²SCAN makes stable, or nearly so, in or near its gap, at the core or in the crystal. The core's are given only within the window in which the clean core stays neutral, as judged by the clean array's bands and by opening a bond to trap two carriers. Here it's narrowed by a deeper trap, which separate runs found by relaxing a guest's charged form without the guest.", "r²SCAN": {"crystal's_gap": 1.85, "in_the_perfect_crystal": "none found", "window": [0.45, 0.92], "at_the_core": "none found", "binding_eV_with_the_Fermi_level_at_the_window's_ends": [0.14, 0.14]}, "HSE06": {"crystal's_gap": 2.23, "in_the_perfect_crystal": "none found", "window": [0.52, 1.25], "at_the_core": "none found", "binding_eV_with_the_Fermi_level_at_the_window's_ends": [0.14, 0.14]}}, "by_place": {"about": "r²SCAN's binding at each unlike place that it relaxed, with the charge 0 there and in the perfect crystal.", "columns": ["x from the core's middle (Å)", "y", "the clean site's volume (% over the crystal's)", "nearest atoms", "binding (eV)"], "rows": [[0.2, 3.0, 6.7, "4 Ga at 2.45–2.51 Å", 0.14], [0.1, 3.0, 6.2, "4 Ga at 2.42–2.54 Å", 0.13], [-0.5, -0.3, -0.3, "1 P + 3 Ga at 2.36–2.53 Å", 0.1], [0.8, -0.3, -1.4, "1 P + 3 Ga at 2.36–2.51 Å", 0.08], [-8.8, 9.4, 0.2, "4 Ga at 2.42–2.43 Å", 0.01, "between the dislocations"], [-2.1, -3.5, -6.4, "4 Ga at 2.36–2.40 Å", -0.16], [-0.5, -0.3, -0.3, "1 P + 3 Ga at 2.37–2.52 Å", -0.47]]}, "structures_in_r²SCAN": {"about": "Of the main states. Atoms are given in Å from the guest, with z along the line, and at the core y normal to {111}. The crystal's nearest neighbours are 2.36 Å apart. A Löwdin charge depends on its basis, and suits only a comparison of the two places.", "clean_core": {"period_ang": 7.71, "in_7.71_ang_of_line": {"rings_of_3_4_5_or_7_atoms": {"5": 4, "7": 8}, "atoms_without_their_four_usual_neighbours": {"P bonded to 3 Ga and 1 P": 4}}, "shortest_and_longest_bonds_ang": {"Ga–P": [2.29, 2.49], "P–P": [2.25, 2.25]}, "least_and_greatest_bond_angle_deg": [93, 133]}, "at_the_core": {"ang_from_the_core's_middle": 3.0, "side": "away from the extra half-plane (stretched)", "clean_site's_Voronoi_volume_percent_over_the_crystal's": 6.7, "clean_site's_neighbours": {"Ga": 4}, "nearest_atoms": "4 Ga at 2.45–2.51 Å", "ang_off_its_site": 0.01, "host_atoms_that_moved_over_0.3_bonds": 0, "Lowdin_charge_e": -0.07, "moment_added_to_the_cell_muB": 0.0, "atoms": ["As 0.00 0.00 0.00", "Ga -1.30 0.79 1.93", "Ga 0.62 -2.36 0.32", "Ga 2.30 0.86 -0.12", "Ga -1.32 0.79 -1.99", "P -0.79 -3.34 -1.28", "P 3.42 0.01 1.80", "P -0.19 -0.05 3.87", "P -1.25 3.18 1.83", "P -0.19 -0.05 -3.87", "P 2.18 3.22 -0.14", "P -1.25 3.17 -2.01", "P 3.39 0.03 -2.09", "P -3.58 0.03 1.76", "P -3.62 0.01 -2.06", "P 2.76 -3.19 -0.23", "P 0.59 -3.32 2.55"]}, "in_the_perfect_crystal": {"nearest_atoms": "4 Ga at 2.42 Å", "ang_off_its_site": 0.0, "host_atoms_that_moved_over_0.3_bonds": 0, "Lowdin_charge_e": -0.06, "moment_added_to_the_cell_muB": 0.0, "relaxation_volume_from_the_cell's_pressure_ang3": 4.7, "atoms": ["As 0.00 0.00 0.00", "Ga -1.14 0.81 -1.98", "Ga -1.14 0.81 1.98", "Ga 0.00 -2.42 0.00", "Ga 2.29 0.81 0.00", "P 0.00 0.00 3.87", "P 0.00 0.00 -3.87", "P 1.12 -3.16 1.94", "P 3.36 0.00 1.94", "P 1.12 -3.16 -1.94", "P 2.24 3.16 0.00", "P -2.24 -3.16 0.00", "P -1.12 3.16 1.94", "P -1.12 3.16 -1.94", "P -3.36 0.00 -1.94", "P -3.36 0.00 1.94", "P 3.36 0.00 -1.94"]}}, "notes_on_the_results": {"doubts": ["In r²SCAN the clean cell would itself take up charge at that Fermi level, so the neutral line isn't the true reference there."]}, "run_times": ["r²SCAN relaxation of the host alone in the dipole's cell, with a search for lower electronic states, in our DFT code (576 atoms): 44 s on one H200.", "a search of a defect's sites and shapes, with the learned potential PET-MAD, 2 runs (576 atoms): 169 to 295 s each on 16 vCPUs (AMD EPYC, AMD EPYC 9755).", "r²SCAN relaxation of the defect in the dipole's cell, with a search for lower electronic states, in our DFT code, 22 runs (576 atoms): 45 to 237 s each on one H100.", "relaxations with a learned potential, and not DFT, 7 runs (576 atoms): 5 to 12 s each on one shared H100.", "r²SCAN relaxation of the host after the guest has left, in the dipole's cell, with a search for lower electronic states, in our DFT code, 4 runs (576 atoms): 59 to 72 s each on one H100.", "HSE06 single point of the defect in the dipole's cell, with a search for lower electronic states, in our DFT code, 3 runs (576 atoms): 108 to 114 s each on one H100.", "HSE06 single point of the host alone in the dipole's cell, with a search for lower electronic states, in our DFT code (576 atoms): 79 s on one H200.", "r²SCAN relaxation of carriers that the clean core traps, in the dipole's cell, with a search for lower electronic states, in our DFT code, 2 runs (576 atoms): 50 to 233 s each on one H100.", "HSE06 single point of carriers that the clean core traps, in the dipole's cell, with a search for lower electronic states, in our DFT code (576 atoms): 93 s on one H100.", "dielectric-dependent r²SCAN hybrid single point of the defect in the dipole's cell, with a search for lower electronic states, in our DFT code (576 atoms): 136 s on one H100.", "dielectric-dependent r²SCAN hybrid single point of the host alone in the dipole's cell, with a search for lower electronic states, in our DFT code (576 atoms): 105 s on one H200.", "r²SCAN relaxation of the host alone in the perfect supercell, with a search for lower electronic states, in our DFT code (576 atoms): 35 s on one H200.", "r²SCAN relaxation of the defect in the perfect supercell, with a search for lower electronic states, in our DFT code (576 atoms): 50 s on one H100.", "r²SCAN relaxation of the defect in the perfect supercell, with a search for lower electronic states, in our DFT code, 2 runs (576 atoms): 55 to 65 s each on one H200.", "HSE06 single point of the defect in the perfect supercell, with a search for lower electronic states, in our DFT code (576 atoms): 106 s on one H200.", "HSE06 single point of the host alone in the perfect supercell, with a search for lower electronic states, in our DFT code (576 atoms): 79 s on one H200.", "dielectric-dependent r²SCAN hybrid single point of the defect in the perfect supercell, with a search for lower electronic states, in our DFT code (576 atoms): 137 s on one H100.", "dielectric-dependent r²SCAN hybrid single point of the host alone in the perfect supercell, with a search for lower electronic states, in our DFT code (576 atoms): 112 s on one H200."]}